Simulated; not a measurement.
{"formula": "LiTaO3", "space_group": "R3c", "property": "sound speeds, the Debye temperature, and rough estimates of the thermal conductivity", "method": {"name": "Christoffel's equation for sound, starting from the crystal as relaxed in rVV10", "program": "VASP 6.6.1", "run_in": "rVV10", "by_quantity": ["Debye temperature, longitudinal speed of sound, transverse speed of sound: rVV10, from the elastic constants"], "in_general": "The elastic constants, from strained cells in the ground state's own method, give the speeds and the Debye temperature. Cahill's model gives the conductivity of a glass, and Slack's formula a rough one for the crystal, with no scattering calculated and the anharmonicity guessed from Poisson's ratio. In our test on 51 measured crystals, with r²SCAN's elastic constants, Slack's was typically off by a factor of 2.6, either way. The ground state's own program gives the stresses. Our own scripts fit the elastic constants to them, and apply the published formulas."}, "structure": {"cell": {"a": 5.187, "c": 13.96}, "sites": [["Li", "6a", 0, 0, 0], ["Ta", "6a", 0, 0, 0.2196], ["O", "18b", 0.0437, 0.3431, 0.2896]], "relaxed_in": "rVV10", "starting_structure": "a measured one from the Crystallography Open Database"}, "values": {"longitudinal_sound_speed_of_a_polycrystal_in_km/s": 5.85, "shear_sound_speed_of_a_polycrystal_in_km/s": 3.48, "Debye_mean_of_the_sound_speeds_in_km/s": 3.85, "highest_sound_speed_in_any_direction_in_km/s": 6.11, "lowest_sound_speed_in_any_direction_in_km/s": 3.31, "acoustic_impedance_of_a_polycrystal_in_MRayl": 42.3, "Debye_temperature_from_the_elastic_constants_in_K": 517, "least_lattice_thermal_conductivity_at_300_K_by_Cahill's_model_in_W/(m_K)": 1.23, "lattice_thermal_conductivity_at_300_K_by_Slack's_formula_in_W/(m_K)": 17.4}, "notes_on_the_results": {"notes": ["Sound, from the elastic constants by VASP's rVV10: in a polycrystal 5.85 km/s lengthwise and 3.48 in shear, from a bulk modulus of 131 GPa, a shear modulus of 87.4 GPa and a density of 7.22 g/cm³. Its acoustic impedance is 42.3 MRayl.", "The three waves' speeds in km/s are 5.69, 3.74 and 3.32 along a; 6.05, 3.57 and 3.57 along c. Over all directions they range from 3.31 to 6.11.", "Debye temperature: 517 K, from a mean speed of 3.85 km/s, which is over the single crystal's directions and weights the slowest waves most.", "Cahill's model gives 1.23 W/(m K) at 300 K for the conductivity that its lattice would have as a glass, which is roughly the least that it could have.", "Slack's formula gives 17 W/(m K) at 300 K, for 10 atoms in the primitive cell and a Grüneisen parameter of 1.39, which is only guessed from Poisson's ratio, 0.23. No scattering of phonons was calculated."]}, "run_times": {"this_calculation": ["The learned potential PET-OMat, finite-difference Hessian to precondition DFT's relaxation, 5 runs (10 atoms): 9 to 12 s each on 4 vCPUs (AMD EPYC), summing to 52 s.", "VASP, rVV10 relaxation in a fixed cell for the elastic constants, 5 runs (10 atoms, 196 k-points): from 73 s (2 steps) to 15 min (4 steps) on 16 vCPUs (AMD EPYC), summing to 29 min.", "Together these used 7.9 vCPU-hours."]}}